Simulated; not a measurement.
{"formula": "AcAgCl4", "space_group": "C2/m", "property": "effective masses", "method": {"name": "r²SCAN+rVV10 without spin–orbit coupling or phonons, as the bare bands' conductivity masses, averaged over each edge's carriers at 300 K", "program": "The DFT code and BoltzTraP2 26.3.1", "known_error": "In our tests against HSE06 with spin–orbit coupling, r²SCAN's mean masses were 8% off for the electrons of 12 semiconductors and 13% off for the holes of nine, which were mostly too light."}, "notes": ["A carrier's mass is the harmonic mean over directions.", "The distance to the next band is the least at one k-point, among the states within 0.1 eV of the edge.", "Coordinates of k are in the reciprocal axes of the conventional cell.", "The remaining notes are on the crystal's structure and ground state.", "r²SCAN+rVV10 puts Cu's and Ag's filled d levels too high, so such a compound's gap is typically 1 to 2 eV too narrow, and can close."], "caution": "Some of these results are doubtful; see the notes after them.", "structure": {"cell": {"a": 6.978, "b": 6.951, "c": 6.838, "beta": 99.74}, "sites": [["Ag", "2a", 0, 0, 0], ["Ac", "2d", 0, 0.5, 0.5], ["Cl", "8j", 0.2088, 0.2521, 0.2463]], "relaxed_in": "r²SCAN+rVV10", "starting_structure": "a calculated one from the Alexandria database"}, "values": {"electron_mass_mₑ": 0.52, "electron_masses_by_direction_mₑ": {"normal to the ab plane": 0.44, "along b": 0.51, "along a": 0.64}, "electron_density_of_states_mass_mₑ": 0.53, "effective_density_of_conduction_states_at_300_K_per_cm3": 9.6e+18, "conduction_bottom_at": "Γ", "distance_to_the_next_conduction_band_eV": 0.95, "hole_mass_mₑ": 2.5, "hole_masses_by_direction_mₑ": {"along b": 1.1, "along a": 4.9, "normal to the ab plane": 39}, "hole_density_of_states_mass_mₑ": 4.7, "effective_density_of_valence_states_at_300_K_per_cm3": 2.6e+20, "valence_top_at": "zone-boundary point k = (0, 1, 0)", "distance_to_the_next_valence_band_eV": 0.92}, "ground_state": {"method": "r²SCAN+rVV10", "program": "dft", "energy_above_hull_meV_per_atom": 89, "magnetic_order": "none"}, "notes_on_the_results": {"notes": ["HSE06 puts the valence top at zone-boundary point k = (1, 0, −0.5), so the holes' masses may differ from these."]}, "run_times": {"this_property": ["r²SCAN+rVV10 single point with band energies (6 atoms, 64 k-points, bands at 90 k-points): 31 s on 4 vCPUs (Intel Xeon).", "r²SCAN+rVV10 single point with band energies, 4 runs (6 atoms, 64 k-points): from 20 s (bands at 290 k-points) to 23 s (bands at 320 k-points) on 16 vCPUs (Intel Xeon), summing to 83 s.", "BoltzTraP2, band interpolation and Boltzmann transport (6 atoms, 2 bands, 605 irreducible k-points): 6 s on 4 vCPUs (AMD EPYC).", "Together these used 25 vCPU-minutes."]}}